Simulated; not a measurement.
{"formula": "Al4SiO8", "space_group": "C2/m", "property": "point defect", "of": {"defect": "P on Si's site"}, "method": {"name": "DD-RSH-CAM supercell at one k-point, with the atoms held where r²SCAN left them after a search in PBEsol, and corrected for its size", "program": "VASP 6.6.1, with our DFT code for the band gap and the permittivities, and pydefect 0.10.1 for the correction", "known_error": "Seventeen donors' levels were 0.19 eV from measured ones on average, but the six deeper than 0.1 eV were 0.4 off and the worst 1.7."}, "notes": ["Charges from +1 to −1 were calculated, in a supercell of 104 atoms whose images lie 10.7 Å apart. There, at one mean-value k-point, away from Γ, VASP relaxed eleven defect structures with PBEsol, and then, with r²SCAN, the best at each charge that the defect held. A relaxation stops, often at its first step in the second functional, once it is predicted to gain under 4 meV more in the first or 8 meV in the second, and that gain is counted. One that runs out of steps may have up to 50 meV left. The size correction (after Kumagai and Oba) uses a static permittivity of 7.1 to 10.0 by axis.", "Only the nearest neighbours are listed, so longer bonds may be left out.", "The remaining notes are on the crystal's structure and ground state.", "The gap in r²SCAN is typically 20 to 30% too narrow, by our tests."], "caution": "Some of these results are doubtful; see the notes after them.", "structure": {"cell": {"a": 11.779, "b": 2.854, "c": 9.036, "beta": 125.56}, "sites": [["Al", "4i", 0.2415, 0, 0.6399], ["Al", "4i", 0.4611, 0, 0.2804], ["Si", "2a", 0, 0, 0], ["O", "4i", 0.1116, 0, 0.6974], ["O", "4i", 0.1577, 0, 0.2116], ["O", "4i", 0.3558, 0, 0.5391], ["O", "4i", 0.4427, 0, 0.0728]], "relaxed_in": "r²SCAN", "starting_structure": "a calculated one from the Open Quantum Materials Database"}, "values": {"host_band_gap_eV": 8.89, "stable_charges": [1, 0, -1], "transition_levels": [{"charges": "+1/0", "above_valence_band_eV": 6.41, "below_conduction_band_eV": 2.49}, {"charges": "0/-1", "above_valence_band_eV": 6.63, "below_conduction_band_eV": 2.27}]}, "ground_state": {"method": "r²SCAN", "program": "our DFT code", "energy_above_hull_meV_per_atom": 61, "magnetic_order": "none"}, "notes_on_the_results": {"notes": ["VASP then ran DD-RSH-CAM on three of the defect's structures and on the perfect cell, with the atoms held. Those are the states that were stable in r²SCAN or might become so, and the hybrid hasn't tested any other charge. The valence-band top is the perfect cell's highest level, moved by r²SCAN's step from its k-point to the true top, and the gap of 8.9 eV is DD-RSH-CAM's by our DFT code. DD-RSH-CAM's share of exact exchange falls from 100% at short range to 34% at long range, which is the inverse of the crystal's electronic permittivity, and is half way between at 0.3 Å.", "As the Fermi level rises through the gap, the defect's charge goes from +1 to 0, then −1. (+1/0) lies 6.41 eV above the valence-band top and 2.49 eV below the conduction-band bottom. (0/−1) lies 6.63 eV above the valence-band top and 2.27 eV below the conduction-band bottom.", "Counting from the valence-band top, the study from r²SCAN's energies, in HSE06's gap of 6.6 eV, has (+1/0) at 4.87 eV; (0/−1) at 4.96 eV. That puts (+1/0) 1.76 eV and (0/−1) 1.67 eV below HSE06's conduction-band bottom.", "At a charge of +1, it has 6 O at 1.67 to 1.78 Å, where Si had 6 O at 1.72 to 1.86 Å. At a charge of 0, with one unpaired electron and 46% of the atoms' spin on one P, it has 4 O at 1.65 to 1.73 Å, where Si had 6 O at 1.72 to 1.86 Å (of which 2 O are now 2.35 Å away). At a charge of −1, it has 4 O at 1.79 to 1.84 Å, where Si had 6 O at 1.72 to 1.86 Å (of which 2 O are now 2.43 to 2.46 Å away).", "At a charge of 0, DD-RSH-CAM leaves a force of 1.0 eV/Å, net of any in the perfect cell, on an atom, so that state might gain up to some tenths of an eV by relaxing.", "The charge 0 is stable by only 0.11 eV, which is within this method's error, so it may not be stable at all. In our tests on nine oxides of Zn, Cd or main-group metals, DD-RSH-CAM's gap was always wider than the measured one, by 0.7 eV on average. So this gap may be too wide, and levels may lie nearer one edge or both than is given."]}, "run_times": {"this_property": ["Our DFT code, r²SCAN DFPT permittivity and Born charges with their ground state (13 atoms, 80 k-points, further k-points of its own for the field's response): 5 s on 16 vCPUs (AMD EPYC).", "Our DFT code, RPA@r²SCAN dielectric matrix at one q-point with its ground state (13 atoms, 5 k-points, 1,109 empty bands, 150 eV screening cutoff): 6 s on 16 vCPUs (AMD EPYC).", "Our DFT code, DD-RSH-CAM single point (13 atoms, 48 k-points): 2.6 min on 16 vCPUs (AMD EPYC).", "Our DFT code, DD-RSH-CAM's screened stand-in single point with band energies (13 atoms, 48 k-points, bands at 1 k-point): 2.4 min on 16 vCPUs (AMD EPYC).", "Our DFT code, r²SCAN single point (13 atoms, 80 k-points): 5 s on 4 vCPUs (Intel Xeon 6975P-C).", "Our DFT code, HSE06 single point with band energies (13 atoms, 48 k-points, bands at 1 k-point): 3.9 min on 16 vCPUs (AMD EPYC).", "Our DFT code, r²SCAN single point with band energies (13 atoms, 144 k-points, bands at 4 k-points): 7 s on 4 vCPUs (AMD EPYC).", "Our DFT code, r²SCAN DFPT Γ-point phonons, permittivity and Born charges with their ground state (13 atoms, 80 k-points, further k-points of its own for the field's response): 16 s on 16 vCPUs (AMD EPYC).", "pydefect, finite-size charge corrections, 12 runs: 2 to 3 s each on 4 vCPUs (AMD EPYC), summing to 28 s.", "Its runs, timed or not, include those on the perfect crystal, and the semilocal search for the defect's structures."]}}